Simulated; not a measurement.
{"film": "amorphous In–Ga oxide (In:Ga = 1:5)", "defect": "one added H", "series": "Added H atoms in amorphous In–Ga oxide (In:Ga = 1:5), from site to site", "method": "Plane-wave PAW DFT in our DFT code, at the one k-point (¼, ¼, ¼) and at the film's own fixed lattice. r²SCAN found the structures, with the middle of a smooth cutoff at 330 eV in the searches and then at 540 eV. HSE06, DD-PBE0 and HISS are single points at those structures, at 510 eV. DD-PBE0 has 1/ε∞ = 0.298 of exact exchange, by the film's calculated ε∞, and HISS is a double range-separated hybrid. An even number of electrons was relaxed without spin, and then tested for a lower magnetic state in r²SCAN, but in the hybrids only at saddles with a narrow gap. \"HSE06, relaxed\" is no single point, but has each structure converged again in HSE06. At each charge DFT relaxed starting structures about the site, and for a full shell that stayed there a learned potential proposed more. The lowest form at the site was taken, which needn't be the lowest in the cell. Where hops were searched, it then settled, step by step, into any lower minimum that it reaches with its electrons kept, either over less than 0.2 eV or, if that minimum is no hop away, by a way no higher than its lowest hop. Values are for the settled form unless they say otherwise. H was searched throughout one sphere, of radius 3.5 Å about an O, so its forms lie at different places. At +1 it's a hydroxyl. At −1 it was searched as H⁻ on metal, and separately as a hydroxyl beside two electrons that metals trap within 4.2 Å of the H, and a level takes the lower of those in each method unless it says otherwise. That second search mostly began by drawing two metals together as the O between them made way. It had no learned potential, hops or settling, so how fast its form arises is unknown, and charge 0 wasn't started from it. A hop moves an O or H by over 1.5 Å to another site, or changes what an H is bonded to. It keeps any trapped electrons at every minimum and saddle on its way, and in r²SCAN has a barrier back of at least 0.15 eV. Its barrier is r²SCAN's highest saddle over the start, with no zero-point energy or correction for images. Where it has several, those within 0.1 eV of that one were tested too, and some lower ones, as where its prefactor is large. Its rate adds the waiting time over any of them that lengthens the wait by a quarter or more in some method. An untested one may still be the slowest. A rate is along that one way, and counts no time in any minimum but the start. A hop's end may fall further. A single hop may be undone, so these aren't the activation energies of diffusion. Climbing-image nudged elastic bands (NEBs) ran towards the likeliest neighbouring minima. A saddle was sought at each hump, and any that converged was relaxed down both sides, until saddles, or NEBs with no hump, joined the two ends, or a few rounds had run. The lowest hops found are given, with each sort of end in turn. Rates are from harmonic transition-state theory with quantum modes and no thermal expansion, times Skodje and Truhlar's tunnelling factor for a parabolic barrier. A prefactor is one saddle's rate divided by exp(−barrier/kT), so it includes the zero-point energy, which the barrier leaves out. Every method's rate has r²SCAN's prefactor, in which any other mode within 15 cm⁻¹ of zero counts as 15. The modes are the whole cell's, at the lower cutoff. Structures and charges are r²SCAN's. In, Ga and Zn count as bonded to O within 2.65, 2.35 and 2.5 Å, and to H within 2.45, 2.2 and 2.25. A bond to O is broken or made if it passes that by 0.15 Å on both sides. Coordinates are in Å from the O, the vacant site, the H or the middle of two H.", "film's_making": "The film is modelled by 8 cubic, periodic and stoichiometric cells of 180 atoms, with no surface and no hydrogen of their own. A learned potential cooled each from a melt, at 10 K/ps from 1,900 to 700 K, at no pressure. r²SCAN relaxed the cells to zero pressure, though a cube keeps a shear stress of about 1 GPa, and aged them: it put a vacancy (neutral, and +2) or a proton at each O, or a hydride beside each metal atom, relaxed, undid that and relaxed again, and kept any form that was over 0.04 eV lower with no O–O or metal–metal bond. A wider search can still find lower ones. A sputtered or ALD film isn't made so, and its structure may differ.", "known_errors": "At 34 sites r²SCAN's search was repeated with twice the effort and another seed. Of their 50 lowest barriers, 37 stayed within 0.05 eV. The rest moved by a median of 24%, and three several-fold, mostly as the defect began in another form. At the full cutoff and with opposite finite differences, 12 hops' r²SCAN prefactors moved by 0.08 of a decade (root mean square; 20%), but the harmonic approximation itself wasn't tested. Converged again in cells eight times as large, in r²SCAN at the lower cutoff, 61 barriers moved by 0.10 eV (root mean square; 12% of their mean), and most where the defect rearranges the film widely. Nine more had saddles whose filled level lay over r²SCAN's conduction edge or within 0.3 eV of it, and at least four of those ionised. Even with their electrons kept at the defect, the nine fell by 25% on average (17% in HSE06 at those structures), and two by over 75%. At the same structures, 31 r²SCAN barriers differed in VASP by 0.05 eV (root mean square; 6%). Against the RPA at the same structures, 36 barriers of defects with H were on average 12% lower in r²SCAN, and 7 to 8% in HSE06 and DD-PBE0, while HISS's scattered by 12%. For 24 of bare vacancies, the root mean square difference was 5% in HSE06 and DD-PBE0, 10% in r²SCAN and 14% in HISS. ", "lab_check": "We found no measurement of single hops in a film, or of H⁻'s, so only H⁺'s long-range diffusion was tested. For H⁺ in crystalline In₂O₃, HSE06's diffusivity at 450 °C was 6 times the measured one, within our bar of 30 times, but its activation energy was 44% (0.21 eV) too high, which misses our bar of 25%. In amorphous InGaZnO₄, HSE06's diffusivity (a geometric mean of eight cells) was off from four measured ones by a factor of 12 (from the logarithms' root mean square), within the bar of 30, being about 12 times too low at 100 °C and 19 times too high at 400. Its activation energy was 54% (0.44 eV) over the slope through those four, which misses the bar of 25%, and the other methods' were 46 to 68% over. The search was widened after the first comparison, in which HSE06 had a factor of 14 and 61%. The four are from one study, by way of a later paper's figure, of films rich in H whose ratio we took to be 1:1:1, and don't lie on one line: deuterium's slope up to 200 °C is 0.89 eV, and H's from 300 °C is 1.29. In crystalline ZnO, where we set no bar as measured slopes disagree, HSE06's diffusivity at 300 °C was about 85 times two measured ones, which traps may lower. Models of films' anneals and transistors' drift that were built on like calculations have missed their tests against measurements.", "cell": {"atoms": "In12 Ga60 O108", "side_Å": 12.94, "film's_density_g/cm³": 5.5}, "site": "cell 7, site 85, an O that was chosen at random, apart from its cell's others", "charges": [{"charge": "+1", "start": {"hydrogen_is": "a hydroxyl", "hydrogen": [{"nearest_O_Å": 0.972, "next_O_Å": 2.16, "between_those_O_Å": 3.13, "nearest_O's_metals": "Ga at 1.90 Å (4 O), In at 2.27 Å (6 O), In at 2.35 Å (6 O)", "Bader_charge_e": 0.59}]}, "search": "19 relaxations at neighbouring places, 36 NEBs and 50 saddles", "hops": [{"hop": "the proton moves to another O", "saddles_on_the_way": 1, "H_moves_Å": [1.72], "film's_change": {"furthest_move": "Ga by 0.28 Å"}, "saddle": {"its_unstable_mode_moves_most": "H", "hydrogen": [{"nearest_O_Å": 1.206, "next_O_Å": 1.26, "between_those_O_Å": 2.46, "nearest_O's_metals": "Ga at 1.88 Å (4 O), Ga at 1.94 Å (4 O)", "Bader_charge_e": 0.61}], "atoms_within_3.5_Å_of_the_moving_H_xyz": "H 0.00 0.00 0.00; O 0.10 -0.73 -0.96; O -0.14 0.67 1.06; Ga 1.39 1.67 0.81; Ga 0.42 -2.32 0.11; Ga -1.48 -0.21 -1.82; O 1.36 -1.65 1.55; O -1.62 1.59 -1.45; In -0.36 -0.90 2.57; O 1.54 2.09 -0.94; O -1.18 -2.33 1.18; O -2.86 -0.62 -0.53; O 2.97 0.74 0.72; In -2.89 1.39 0.33; O -2.63 -0.07 2.18; Ga 1.71 -0.27 -3.04", "imaginary_wavenumber_cm⁻¹": 822}, "end": {"hydrogen_is": "a hydroxyl", "hydrogen": [{"nearest_O_Å": 0.978, "next_O_Å": 2.2, "between_those_O_Å": 3.02, "nearest_O's_metals": "Ga at 1.96 Å (4 O), Ga at 2.06 Å (4 O)", "Bader_charge_e": 0.61}]}, "end_over_the_start_eV": {"r²SCAN": 0.13, "HSE06": 0.13, "DD-PBE0": 0.12, "HISS": 0.11, "HSE06, relaxed": 0.12}, "barrier_eV": {"r²SCAN": 0.36, "HSE06": 0.36, "DD-PBE0": 0.37, "HISS": 0.38, "HSE06, relaxed": 0.35}, "barrier's_range_across_methods": {"eV": 0.03, "percent_of_their_mean": 8}, "zero-point_change_eV": -0.11, "rates": {"100 °C": {"prefactor_THz": 420.0, "log10_of_the_rate_per_second": {"r²SCAN": 9.8, "HSE06": 9.8, "DD-PBE0": 9.6, "HISS": 9.5, "HSE06, relaxed": 9.9}, "range_in_decades": 0.4, "H's_rate_over_D's": 4.2}, "250 °C": {"prefactor_THz": 140.0, "log10_of_the_rate_per_second": {"r²SCAN": 10.7, "HSE06": 10.7, "DD-PBE0": 10.6, "HISS": 10.5, "HSE06, relaxed": 10.7}, "range_in_decades": 0.3, "H's_rate_over_D's": 2.8}, "400 °C": {"prefactor_THz": 77.0, "log10_of_the_rate_per_second": {"r²SCAN": 11.2, "HSE06": 11.2, "DD-PBE0": 11.1, "HISS": 11.0, "HSE06, relaxed": 11.2}, "range_in_decades": 0.2, "H's_rate_over_D's": 2.3}}}, {"hop": "the proton moves to another O", "saddles_on_the_way": 3, "at_the_highest": "a rearrangement on the way", "H_moves_Å": [2.58], "film's_change": {"furthest_move": "O by 1.42 Å", "move_over_0.5_Å": "3 O and 3 Ga", "bonds_broken": "1 In–O and 5 Ga–O", "bonds_made": "2 In–O and 4 Ga–O"}, "saddle": {"its_unstable_mode_moves_most": "H", "hydrogen": [{"nearest_O_Å": 0.976, "next_O_Å": 2.05, "between_those_O_Å": 2.86, "nearest_O's_metals": "Ga at 1.93 Å (4 O), In at 2.14 Å (5 O)", "Bader_charge_e": 0.59}], "atoms_within_3.5_Å_of_the_moving_H_xyz": "H 0.00 0.00 0.00; O -0.77 0.04 -0.59; O 1.19 1.27 1.08; O 0.50 -1.88 0.73; Ga 0.21 0.37 -2.22; Ga -1.38 -1.66 1.02; In -1.26 2.07 -0.12; O -1.03 -0.16 2.19; O 1.88 -0.26 -1.65; Ga 2.06 -1.65 -0.33; In 1.19 -0.46 2.34; O -0.03 2.20 -1.95; O 2.89 -1.03 1.21; O -2.46 -2.25 -0.34; Ga 2.73 2.07 0.54", "imaginary_wavenumber_cm⁻¹": 103}, "end": {"hydrogen_is": "a hydroxyl", "hydrogen": [{"nearest_O_Å": 0.998, "next_O_Å": 1.61, "between_those_O_Å": 2.61, "nearest_O's_metals": "Ga at 1.87 Å (4 O), In at 2.12 Å (6 O)", "Bader_charge_e": 0.61}]}, "end_over_the_start_eV": {"r²SCAN": 0.46, "HSE06": 0.41, "DD-PBE0": 0.39, "HISS": 0.34, "HSE06, relaxed": 0.4}, "barrier_eV": {"r²SCAN": 0.66, "HSE06": 0.61, "DD-PBE0": 0.59, "HISS": 0.55, "HSE06, relaxed": 0.61}, "barrier's_range_across_methods": {"eV": 0.11, "percent_of_their_mean": 19}, "zero-point_change_eV": 0.04, "other_saddles_that_slow_it": [{"over_r²SCAN's_highest_eV": {"r²SCAN": -0.07, "HSE06": -0.04, "DD-PBE0": -0.02, "HISS": 0.0}, "imaginary_wavenumber_cm⁻¹": 603, "zero-point_change_eV": -0.06, "prefactor_THz": {"100 °C": 9.1, "250 °C": 4.6, "400 °C": 3.1}}], "rates": {"100 °C": {"prefactor_THz": 0.67, "log10_of_the_rate_per_second": {"r²SCAN": 2.9, "HSE06": 3.6, "DD-PBE0": 3.8, "HISS": 4.3, "HSE06, relaxed": 3.6}, "range_in_decades": 1.5, "H's_rate_over_D's": 1.0}, "250 °C": {"prefactor_THz": 0.89, "log10_of_the_rate_per_second": {"r²SCAN": 5.5, "HSE06": 6.0, "DD-PBE0": 6.2, "HISS": 6.6, "HSE06, relaxed": 6.1}, "range_in_decades": 1.0, "H's_rate_over_D's": 1.1}, "400 °C": {"prefactor_THz": 1.0, "log10_of_the_rate_per_second": {"r²SCAN": 7.0, "HSE06": 7.4, "DD-PBE0": 7.5, "HISS": 7.7, "HSE06, relaxed": 7.4}, "range_in_decades": 0.8, "H's_rate_over_D's": 1.1}}, "notes": ["Its rates, and H's over D's (in r²SCAN), count the other saddle given too, while the barrier and the prefactor beside them are those of r²SCAN's highest alone. A height over it is from single points at both saddles, as the search left them, with spin tested only at a narrow gap. Relaxed HSE06 takes HSE06's."]}, {"hop": "the proton moves to another O", "saddles_on_the_way": 1, "H_moves_Å": [1.6], "film's_change": {"furthest_move": "O by 1.06 Å", "move_over_0.5_Å": "1 O", "bonds_broken": "1 Ga–O"}, "saddle": {"its_unstable_mode_moves_most": "H", "hydrogen": [{"nearest_O_Å": 1.233, "next_O_Å": 1.24, "between_those_O_Å": 2.34, "nearest_O's_metals": "Ga at 2.08 Å (5 O), In at 2.17 Å (6 O), In at 2.19 Å (6 O)", "Bader_charge_e": 0.62}], "atoms_within_3.5_Å_of_the_moving_H_xyz": "H 0.00 0.00 0.00; O 0.03 -0.58 1.09; O 0.66 0.79 -0.70; Ga 1.79 0.48 0.73; O -1.76 0.01 -1.73; O -2.06 1.21 1.36; Ga 0.56 1.26 -2.46; O 0.21 -2.35 -1.59; In -0.53 0.69 2.75; O 1.34 1.54 2.13; In -2.99 -0.17 0.05; O 2.98 -0.85 0.43; Ga -1.49 -1.77 -2.11; In -0.41 -2.38 2.26", "imaginary_wavenumber_cm⁻¹": 1234}, "end": {"hydrogen_is": "a hydroxyl", "hydrogen": [{"nearest_O_Å": 1.016, "next_O_Å": 1.54, "between_those_O_Å": 2.52, "nearest_O's_metals": "Ga at 1.86 Å (4 O), Ga at 1.86 Å (4 O)", "Bader_charge_e": 0.64}]}, "end_over_the_start_eV": {"r²SCAN": -0.34, "HSE06": -0.37, "DD-PBE0": -0.37, "HISS": -0.41, "HSE06, relaxed": -0.37}, "barrier_eV": {"r²SCAN": 0.67, "HSE06": 0.71, "DD-PBE0": 0.76, "HISS": 0.84, "HSE06, relaxed": 0.71}, "barrier's_range_across_methods": {"eV": 0.18, "percent_of_their_mean": 24}, "zero-point_change_eV": -0.15, "rates": {"100 °C": {"prefactor_THz": 10000.0, "log10_of_the_rate_per_second": {"r²SCAN": 7.0, "HSE06": 6.4, "DD-PBE0": 5.7, "HISS": 4.6, "HSE06, relaxed": 6.5}, "range_in_decades": 2.4, "H's_rate_over_D's": 6.6}, "250 °C": {"prefactor_THz": 1900.0, "log10_of_the_rate_per_second": {"r²SCAN": 8.8, "HSE06": 8.4, "DD-PBE0": 7.9, "HISS": 7.1, "HSE06, relaxed": 8.5}, "range_in_decades": 1.7, "H's_rate_over_D's": 3.5}, "400 °C": {"prefactor_THz": 850.0, "log10_of_the_rate_per_second": {"r²SCAN": 9.9, "HSE06": 9.6, "DD-PBE0": 9.2, "HISS": 8.6, "HSE06, relaxed": 9.6}, "range_in_decades": 1.3, "H's_rate_over_D's": 2.6}}}]}, {"charge": "−1", "start": {"hydrogen_is": "H on metal", "hydrogen": [{"nearest_O_Å": 2.367, "its_metals": "Ga at 1.53 Å (3 O)", "Bader_charge_e": -0.37}]}, "search": "22 relaxations at neighbouring places, 14 NEBs and 17 saddles", "ionising": "It can give electrons to the conduction band, as it becomes a hydroxyl. In r²SCAN the lowest such way found has its top 0.95 eV over the start. That is only an upper bound, and has no rate, since the band lies well over its true edge at this k-point. That way is lower than any hop that was found at this charge, so in r²SCAN it would probably ionise first.", "hops": [{"hop": "H moves among the metals", "saddles_on_the_way": 1, "H_moves_Å": [2.41], "film's_change": {"furthest_move": "O by 0.77 Å", "move_over_0.5_Å": "2 O and 1 Ga", "bonds_broken": "1 Ga–O", "bonds_made": "2 Ga–O"}, "saddle": {"its_unstable_mode_moves_most": "O", "hydrogen": [{"nearest_O_Å": 2.275, "its_metals": "Ga at 1.66 Å (3 O), Ga at 1.88 Å (4 O)", "Bader_charge_e": -0.46}], "moving_O's_metals": "Ga at 1.86 Å (5 O), Ga at 1.89 Å (4 O), In at 2.02 Å (6 O)", "atoms_within_3.5_Å_of_the_moving_O_xyz": "O 0.00 0.00 0.00; Ga 0.19 -1.30 1.32; Ga -1.00 -1.04 -1.22; In 0.63 1.81 0.63; H 0.81 -1.33 -1.66; O -0.92 -2.35 0.15; Ga 1.71 0.06 -1.89; O 0.63 0.35 2.51; O -2.52 0.04 -0.90; O 1.51 1.85 -1.38; O -1.50 2.05 1.26; O 2.03 -1.75 1.15; Ga -2.86 0.95 0.67; O -1.00 2.96 -1.32; O 2.86 1.35 1.42", "imaginary_wavenumber_cm⁻¹": 80}, "end": {"hydrogen_is": "H on metal", "hydrogen": [{"nearest_O_Å": 2.427, "its_metals": "Ga at 1.59 Å (4 O)", "Bader_charge_e": -0.42}]}, "end_over_the_start_eV": {"r²SCAN": 0.68, "HSE06": 0.66, "DD-PBE0": 0.69, "HISS": 0.77, "HSE06, relaxed": 0.67}, "barrier_eV": {"r²SCAN": 1.02, "HSE06": 0.98, "DD-PBE0": 1.0, "HISS": 1.09, "HSE06, relaxed": 0.99}, "barrier's_range_across_methods": {"eV": 0.11, "percent_of_their_mean": 11}, "zero-point_change_eV": -0.02, "rates": {"100 °C": {"prefactor_THz": 3.0, "log10_of_the_rate_per_second": {"r²SCAN": -1.3, "HSE06": -0.8, "DD-PBE0": -1.0, "HISS": -2.2, "HSE06, relaxed": -0.9}, "range_in_decades": 1.5, "H's_rate_over_D's": 1.2}, "250 °C": {"prefactor_THz": 2.6, "log10_of_the_rate_per_second": {"r²SCAN": 2.6, "HSE06": 3.0, "DD-PBE0": 2.8, "HISS": 1.9, "HSE06, relaxed": 2.9}, "range_in_decades": 1.0, "H's_rate_over_D's": 1.1}, "400 °C": {"prefactor_THz": 2.4, "log10_of_the_rate_per_second": {"r²SCAN": 4.7, "HSE06": 5.0, "DD-PBE0": 4.9, "HISS": 4.2, "HSE06, relaxed": 5.0}, "range_in_decades": 0.8, "H's_rate_over_D's": 1.1}}}, {"hop": "H moves among the metals", "saddles_on_the_way": 1, "H_moves_Å": [3.2], "film's_change": {"furthest_move": "O by 1.01 Å", "move_over_0.5_Å": "2 O and 1 Ga", "bonds_broken": "1 Ga–O", "bonds_made": "2 Ga–O"}, "saddle": {"its_unstable_mode_moves_most": "H", "hydrogen": [{"nearest_O_Å": 2.097, "its_metals": "Ga at 1.56 Å (4 O)", "Bader_charge_e": -0.35}], "atoms_within_3.5_Å_of_the_moving_H_xyz": "H 0.00 0.00 0.00; Ga -0.73 -1.17 0.74; O -1.09 1.18 -1.34; O -0.04 -0.32 2.40; O -0.21 -2.29 -0.80; Ga 1.54 0.61 2.01; O 1.34 2.18 0.93; O 2.70 -0.34 0.74; O 1.82 1.41 -1.76; In 2.67 -0.41 -1.27; Ga 0.09 1.27 -2.72; O -2.55 -0.84 1.48; Ga -0.27 3.08 0.92; O -1.79 2.33 1.57; Ga -0.08 -2.03 -2.67; In -1.82 0.65 2.86", "imaginary_wavenumber_cm⁻¹": 121}, "end": {"hydrogen_is": "H on metal", "hydrogen": [{"nearest_O_Å": 2.334, "its_metals": "Ga at 1.71 Å (4 O), In at 1.88 Å (4 O)", "Bader_charge_e": -0.5}]}, "end_over_the_start_eV": {"r²SCAN": 0.71, "HSE06": 0.7, "DD-PBE0": 0.74, "HISS": 0.87, "HSE06, relaxed": 0.7}, "barrier_eV": {"r²SCAN": 1.74, "HSE06": 1.74, "DD-PBE0": 1.78, "HISS": 1.92, "HSE06, relaxed": 1.74}, "barrier's_range_across_methods": {"eV": 0.19, "percent_of_their_mean": 11}, "zero-point_change_eV": -0.06, "rates": {"100 °C": {"prefactor_THz": 110.0, "log10_of_the_rate_per_second": {"r²SCAN": -9.5, "HSE06": -9.4, "DD-PBE0": -10.0, "HISS": -11.9, "HSE06, relaxed": -9.5}, "range_in_decades": 2.5, "H's_rate_over_D's": 1.2}, "250 °C": {"prefactor_THz": 90.0, "log10_of_the_rate_per_second": {"r²SCAN": -2.8, "HSE06": -2.8, "DD-PBE0": -3.2, "HISS": -4.6, "HSE06, relaxed": -2.8}, "range_in_decades": 1.8, "H's_rate_over_D's": 1.2}, "400 °C": {"prefactor_THz": 81.0, "log10_of_the_rate_per_second": {"r²SCAN": 0.9, "HSE06": 0.9, "DD-PBE0": 0.6, "HISS": -0.5, "HSE06, relaxed": 0.9}, "range_in_decades": 1.4, "H's_rate_over_D's": 1.1}}}]}], "note_on_the_runs": "A run of rough relaxations has up to four, with the time of all and the steps of the longest.", "run_times": ["rough r²SCAN relaxations of a search, in our DFT code, 11 runs (181 atoms): 385 to 1,043 s each on 4 vCPUs (AMD EPYC, Intel Xeon).", "rough r²SCAN bands, with their saddles and descents, in our DFT code, 50 runs (181 atoms): 221 to 4,610 s each on 4 vCPUs (AMD EPYC, Intel Xeon).", "r²SCAN saddle search and single point, in our DFT code, 6 runs (181 atoms): 201 to 748 s each on 8 vCPUs (AMD EPYC).", "single points in HSE06, DD-PBE0, HISS, with the search for lower states, in our DFT code, 10 runs (181 atoms): 43 to 69 s each on one H100.", "HSE06 saddle search and single point, in our DFT code, 5 runs (181 atoms): 29 to 33 s each on one H100.", "r²SCAN relaxation and single point, in our DFT code, 5 runs (181 atoms): 164 to 281 s each on 8 vCPUs (AMD EPYC).", "HSE06 relaxation and single point, in our DFT code, 5 runs (181 atoms): 24 to 27 s each on one H100.", "the whole cell's rough r²SCAN force constants, by finite differences, in our DFT code, 8 runs (181 atoms): 215 to 290 s each on one H100.", "single points in r²SCAN, HSE06, DD-PBE0, HISS, with the search for lower states, in our DFT code, 2 runs (181 atoms): 41 to 71 s each on one H100."]}